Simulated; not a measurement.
{"subject": "A step of wet etching: the Si–O bond of Si(OH)₂–O in the ring Si(OH)₂O(SiH₂O)₄, attacked in water by HF with H₃PO₄, with 3 further water molecules", "context": "The cluster is a free molecule that stands for one site of SiO₂, with no lattice to hold it. The etchant is met in hot phosphoric acid with a fluoride. Clusters and etchants are crossed systematically, so this needn't be a workable etch, and one step's rate isn't a film's etch rate.", "cluster_smiles": "O[Si:1]1(O)O[SiH2]O[SiH2]O[SiH2]O[SiH2][O:2]1", "etchant_smiles": "[FH:3].OP(O)(O)=O", "numbered_atoms": "1 is the centre, 2 leaves it, and 3 or an atom like it attacks. Protons on N, O, S and halogens are free to move, so the names are of the starting forms.", "total_charge": 0, "method": {"search": "A learned potential (OrbMol-v2), with a correction for the solvent that we fitted to DFT, searched at random for the complexes, intermediates and saddles, with protons passing directly or by way of the other molecules. It kept only paths on which the named etchant breaks the named bond, though a water may bind the centre too, and which leave the cluster's other bonds whole. So an attack by another of the molecules, on another bond or on a capping group may be faster. Most of that search ran on a quicker network that we taught to copy the potential, which then refined the lowest. All structures are closed shells, so no path by way of radicals, or of the solid's own electrons and holes, was searched.", "structures_and_vibrations": "B3LYP-D4 in PySCF, in a C-PCM continuum of water with SMD's radii (but at least 2 Å for metals), then converged the lowest candidates, followed each saddle downhill to both its ends by relaxations in short steps, and gave the vibrations, by differences of its forces. Its basis is def2-SVP on H to F, and def2-TZVP on heavier atoms without the main groups' f functions, with diffuse functions on N, chalcogens and halogens. Every structure, vibration and energy here is from DFT or beyond. ", "energies": "Final energies are single points by PySCF, in the def2-TZVPD basis with density fitting, in SMD's continuum of water at 25 °C, with SMD18's radii for Br and I and at least 2 Å for each metal. Elements past Kr have def2's scalar-relativistic core potentials, and there is no other relativity, no spin–orbit coupling and no counterpoise correction. The second continuum is C-PCM, with 1.2 times the van der Waals radii (1.32 Å for H, and at least 2.4 Å for metals) and no surface tensions. The values in a vacuum are on the same structures. There most ions with two or more negative charges don't bind their last electrons, which only the basis holds in. CCSD(T) is a composite estimate of its basis limit in a vacuum, with ωB97M-V's solvation energy added: Hartree–Fock in quadruple zeta, MP2's correlation extrapolated from triple and quadruple zeta (both by PySCF), and Psi4's DLPNO-CCSD(T) less its local MP2 in triple zeta, with its normal cut-offs, but for a tight one on pairs and looser ones on triples. The bases are jun-cc-pV(n+d)Z for H, B to F and Al to Cl, cc-pwCVnZ for the d block, and aug-cc-pwCVnZ less its highest diffuse shell for the heavier p block, with core potentials from Cu on. The d block's outer cores and the heavier p block's d shells are correlated, and other cores are frozen. On 14 small reactions of ours, the local approximation was 0.014 eV (0.6% of their mean size) from canonical CCSD(T) on average, and at most 0.04 eV (3%), and bound every complex a little too weakly.", "charges_and_bond_orders": "Charges, Wiberg's bond orders (both in intrinsic atomic orbitals) and frontier levels are ωB97M-V's in SMD. Atoms are numbered by their lines in that point's own structure, and angles are in degrees.", "free_energies": "A free energy adds to each method's energy the zero-point and thermal terms of a rigid rotor and harmonic oscillator, with Grimme's free-rotor entropy for soft modes, at 1 mol/L. Each state is the lowest arrangement that was found for it, with no symmetry number or entropy of conformers, so values are for one bond. Changes of conformer and of hydrogen bonds, the moves of protons away from an intermediate's centre or within the reactants' and products' complexes, and a metal's uptake of water are all taken to be fast.", "barriers_and_rates": "The barrier is the largest rise in free energy along the path, from the separate reactants, their complex, or any intermediate that is reached before that rise's top. B3LYP-D4, with estimated thermal terms, judges which minima off the path are so reached. But where such a minimum seemed deep enough to raise the barrier, and its way in lay within about 30 kJ/mol of that top, ωB97M-V at 25 °C settles it for all methods. Every method's barrier is along the path that is lowest by ωB97M-V, which needn't be its own lowest. Rates are Eyring's, with no tunnelling or recrossing. The continuum is that of pure water at 25 °C at every temperature, which is a rough stand-in for a hot or concentrated bath, and its own entropy is counted in the energy. Bringing molecules together costs a gas's entropy here, so a barrier from the separate reactants probably grows too fast with temperature, by roughly 15 kJ/mol in 100 K, and these rates give no reliable activation energy."}, "known_errors": "These calculations missed their check against measurements, in every method. On 31 measured rates of molecules in water, ωB97M-V's barriers are 13 kJ/mol (17%) off on average, which is over a hundredfold in rate. It orders 49 of 53 clearly different pairs of molecules' rates rightly, but its differences are about as far off as the measured ones are large. Against 19 etch rates of Si, Ge and their compounds, each taken as one site's barrier, it's 27 kJ/mol (30%) off, and orders only 16 of 21 clear pairs rightly, so it doesn't predict selectivities. Its 22 activation energies are 30 kJ/mol (51%) too low on average. No molecule tested an oxidation, fluoride's attack on Si, or any bond of Si or Ge but Si–O, and nothing tested HfO₂, ZrO₂, a low-k film or any III–V compound but AlN. For Si–O bonds, ωB97M-V's barriers are 13 kJ/mol (19%) too high on average for four methylsiloxanes with H₃O⁺ and OH⁻, but 30 (30%) too low against six etch rates of silica. In our own tests, three new searches in place of the one, with an earlier and less thorough way of following them up, moved 102 barriers by 4 kJ/mol (6%) on average, 13 of them by over 10, and by at most 26. Converging and vibrating the structures again in a triple-zeta basis on every atom moved 21 smaller cases' barriers by 1.2 kJ/mol (1.4%) on average, and by at most 4. The forces leave out the grid's response. Adding it, on a finer grid, moved 34 structures' free energies by 0.3 kJ/mol on average (0.4% of a typical barrier), and by at most 3.", "separate_reactants": {"about": "The zero of every level is the cluster alone at 1 mol/L, and the etchant together with its waters at 1 mol/L, each in the continuum. That leaves out the coming together of HF and H₃PO₄ from a dilute bath, whose free energy is +3 kJ/mol by ωB97M-V at 1 mol/L, from three waters round each.", "cluster": {"centre": "Si2", "centre's_charge": 1.96, "centre's_neighbours": [{"atoms": "Si2–O12", "group": "O(Si), which leaves", "length_ang": 1.628, "bond_order": 0.71, "charge": -1.02, "hydrogen_bonds_accepted": 0}, {"atoms": "Si2–O1", "group": "OH", "length_ang": 1.634, "bond_order": 0.75, "charge": -0.91, "hydrogen_bonds_accepted": 0, "angle_from_the_leaving_atom": 110}, {"atoms": "Si2–O3", "group": "OH", "length_ang": 1.625, "bond_order": 0.77, "charge": -0.91, "hydrogen_bonds_accepted": 0, "angle_from_the_leaving_atom": 111}, {"atoms": "Si2–O4", "group": "O(Si)", "length_ang": 1.622, "bond_order": 0.71, "charge": -1.02, "hydrogen_bonds_accepted": 0, "angle_from_the_leaving_atom": 109}], "highest_filled_eV": -10.848, "lowest_empty_eV": 0.76}, "etchant_with_its_waters": {"molecules": "H₃PO₄ + HF + 3 H₂O", "highest_filled_eV": -11.449}}, "mechanism": "associative: the centre takes a new group, and the bond breaks afterwards", "lowest_path_found": [{"point": "the reactants' complex", "molecules": "Si₅H₁₀O₇ + H₃PO₄ + HF + 3 H₂O", "free_energy_at_25_C_kJ_per_mol": {"ωB97M-V": 9.9, "PBE0-D3(BJ)": 3.5, "r²SCAN-D4": 0.1, "LC-ωPBE-D3(BJ)": 6.4, "ωB97M-V in C-PCM": 10.0}, "energy_without_thermal_terms_by_ωB97M-V_kJ_per_mol": -53.9, "centre": "Si2", "centre's_charge": 1.94, "centre's_neighbours": [{"atoms": "Si2–O12", "group": "O(Si), which leaves", "length_ang": 1.614, "bond_order": 0.72, "charge": -1.01, "hydrogen_bonds_accepted": 0}, {"atoms": "Si2–O1", "group": "OH", "length_ang": 1.638, "bond_order": 0.71, "charge": -0.88, "hydrogen_bonds_accepted": 1, "angle_from_the_leaving_atom": 106}, {"atoms": "Si2–O3", "group": "OH", "length_ang": 1.624, "bond_order": 0.79, "charge": -0.92, "hydrogen_bonds_accepted": 0, "angle_from_the_leaving_atom": 112}, {"atoms": "Si2–O4", "group": "O(Si)", "length_ang": 1.625, "bond_order": 0.73, "charge": -1.01, "hydrogen_bonds_accepted": 0, "angle_from_the_leaving_atom": 110}]}, {"point": "saddle 1", "what": "Between the two ends of its descents, Si2–F13 forms and H32 moves from F13 to O18.", "unstable_mode_per_cm": "196i", "that_mode_mostly_changes": ["Si2–F13", "F13–H32"], "free_energy_at_25_C_kJ_per_mol": {"ωB97M-V": 44.4, "PBE0-D3(BJ)": 46.4, "r²SCAN-D4": 36.5, "LC-ωPBE-D3(BJ)": 44.6, "ωB97M-V in C-PCM": 46.9}, "energy_without_thermal_terms_by_ωB97M-V_kJ_per_mol": -21.7, "centre": "Si2", "centre's_charge": 1.91, "centre's_neighbours": [{"atoms": "Si2–O12", "group": "O(Si), which leaves", "length_ang": 1.644, "bond_order": 0.68, "charge": -1.0, "hydrogen_bonds_accepted": 0}, {"atoms": "Si2–O1", "group": "OH", "length_ang": 1.66, "bond_order": 0.67, "charge": -0.85, "hydrogen_bonds_accepted": 1, "angle_from_the_leaving_atom": 114}, {"atoms": "Si2–O3", "group": "OH", "length_ang": 1.647, "bond_order": 0.76, "charge": -0.9, "hydrogen_bonds_accepted": 0, "angle_from_the_leaving_atom": 120}, {"atoms": "Si2–O4", "group": "O(Si)", "length_ang": 1.682, "bond_order": 0.63, "charge": -1.03, "hydrogen_bonds_accepted": 0, "angle_from_the_leaving_atom": 99}, {"atoms": "Si2–F13", "group": "F", "length_ang": 2.102, "bond_order": 0.25, "charge": -0.6, "hydrogen_bonds_accepted": 1, "angle_from_the_leaving_atom": 83}], "other_changing_bonds": [{"atoms": "F13–H32", "length_ang": 1.308, "bond_order": 0.26}, {"atoms": "O18–H32", "length_ang": 1.079, "bond_order": 0.56}]}, {"point": "intermediate 1", "what": "an adduct", "molecules": "Si₅H₁₀O₇F⁻ + H₄PO₄⁺ + 3 H₂O", "free_energy_at_25_C_kJ_per_mol": {"ωB97M-V": 28.8, "PBE0-D3(BJ)": 27.7, "r²SCAN-D4": 19.0, "LC-ωPBE-D3(BJ)": 24.0, "ωB97M-V in C-PCM": 29.6}, "energy_without_thermal_terms_by_ωB97M-V_kJ_per_mol": -43.4, "centre": "Si2", "centre's_charge": 1.92, "centre's_neighbours": [{"atoms": "Si2–O12", "group": "O(Si), which leaves", "length_ang": 1.784, "bond_order": 0.48, "charge": -0.98, "hydrogen_bonds_accepted": 1}, {"atoms": "Si2–O1", "group": "OH", "length_ang": 1.694, "bond_order": 0.65, "charge": -0.84, "hydrogen_bonds_accepted": 1, "angle_from_the_leaving_atom": 88}, {"atoms": "Si2–O3", "group": "OH", "length_ang": 1.669, "bond_order": 0.72, "charge": -0.89, "hydrogen_bonds_accepted": 0, "angle_from_the_leaving_atom": 88}, {"atoms": "Si2–O4", "group": "O(Si)", "length_ang": 1.679, "bond_order": 0.63, "charge": -1.0, "hydrogen_bonds_accepted": 1, "angle_from_the_leaving_atom": 92}, {"atoms": "Si2–F13", "group": "F", "length_ang": 1.71, "bond_order": 0.51, "charge": -0.65, "hydrogen_bonds_accepted": 0, "angle_from_the_leaving_atom": 177}]}, {"point": "saddle 2", "what": "Between the two ends of its descents, H32 moves from O16 to O12.", "unstable_mode_per_cm": "547i", "that_mode_mostly_changes": ["O12–H32", "O16–H32"], "free_energy_at_25_C_kJ_per_mol": {"ωB97M-V": 26.6, "PBE0-D3(BJ)": 26.0, "r²SCAN-D4": 17.7, "LC-ωPBE-D3(BJ)": 21.8, "ωB97M-V in C-PCM": 26.6}, "energy_without_thermal_terms_by_ωB97M-V_kJ_per_mol": -41.1, "note": "By ωB97M-V, with the thermal terms, it lies under a neighbouring minimum, and so is no barrier from that side.", "centre": "Si2", "centre's_charge": 1.93, "centre's_neighbours": [{"atoms": "Si2–O12", "group": "OH(Si), which leaves", "length_ang": 1.838, "bond_order": 0.42, "charge": -0.91, "hydrogen_bonds_accepted": 0}, {"atoms": "Si2–O1", "group": "OH", "length_ang": 1.682, "bond_order": 0.67, "charge": -0.85, "hydrogen_bonds_accepted": 1, "angle_from_the_leaving_atom": 88}, {"atoms": "Si2–O3", "group": "OH", "length_ang": 1.664, "bond_order": 0.72, "charge": -0.88, "hydrogen_bonds_accepted": 0, "angle_from_the_leaving_atom": 85}, {"atoms": "Si2–O4", "group": "O(Si)", "length_ang": 1.67, "bond_order": 0.64, "charge": -1.0, "hydrogen_bonds_accepted": 1, "angle_from_the_leaving_atom": 91}, {"atoms": "Si2–F13", "group": "F", "length_ang": 1.694, "bond_order": 0.53, "charge": -0.64, "hydrogen_bonds_accepted": 0, "angle_from_the_leaving_atom": 177}], "other_changing_bonds": [{"atoms": "O12–H32", "length_ang": 1.194, "bond_order": 0.41}, {"atoms": "O16–H32", "length_ang": 1.203, "bond_order": 0.41}]}, {"point": "intermediate 2", "what": "an adduct", "molecules": "Si₅H₁₁O₇F + H₃PO₄ + 3 H₂O", "free_energy_at_25_C_kJ_per_mol": {"ωB97M-V": 28.7, "PBE0-D3(BJ)": 31.9, "r²SCAN-D4": 25.9, "LC-ωPBE-D3(BJ)": 26.5, "ωB97M-V in C-PCM": 30.5}, "energy_without_thermal_terms_by_ωB97M-V_kJ_per_mol": -47.1, "centre": "Si2", "centre's_charge": 1.94, "centre's_neighbours": [{"atoms": "Si2–O12", "group": "OH(Si), which leaves", "length_ang": 1.895, "bond_order": 0.37, "charge": -0.86, "hydrogen_bonds_accepted": 0}, {"atoms": "Si2–O1", "group": "OH", "length_ang": 1.658, "bond_order": 0.72, "charge": -0.89, "hydrogen_bonds_accepted": 0, "angle_from_the_leaving_atom": 83}, {"atoms": "Si2–O3", "group": "OH", "length_ang": 1.685, "bond_order": 0.66, "charge": -0.84, "hydrogen_bonds_accepted": 2, "angle_from_the_leaving_atom": 86}, {"atoms": "Si2–O4", "group": "O(Si)", "length_ang": 1.648, "bond_order": 0.69, "charge": -1.01, "hydrogen_bonds_accepted": 0, "angle_from_the_leaving_atom": 90}, {"atoms": "Si2–F13", "group": "F", "length_ang": 1.681, "bond_order": 0.54, "charge": -0.63, "hydrogen_bonds_accepted": 0, "angle_from_the_leaving_atom": 175}]}, {"point": "saddle 3", "what": "Between the two ends of its descents, Si2–O12 breaks.", "unstable_mode_per_cm": "126i", "that_mode_mostly_changes": ["Si2–O12"], "free_energy_at_25_C_kJ_per_mol": {"ωB97M-V": 31.7, "PBE0-D3(BJ)": 39.0, "r²SCAN-D4": 32.5, "LC-ωPBE-D3(BJ)": 35.6, "ωB97M-V in C-PCM": 34.4}, "energy_without_thermal_terms_by_ωB97M-V_kJ_per_mol": -40.9, "centre": "Si2", "centre's_charge": 1.97, "centre's_neighbours": [{"atoms": "Si2–O12", "group": "OH(Si), which leaves", "length_ang": 2.278, "bond_order": 0.19, "charge": -0.87, "hydrogen_bonds_accepted": 0}, {"atoms": "Si2–O1", "group": "OH", "length_ang": 1.641, "bond_order": 0.72, "charge": -0.88, "hydrogen_bonds_accepted": 1, "angle_from_the_leaving_atom": 83}, {"atoms": "Si2–O3", "group": "OH", "length_ang": 1.64, "bond_order": 0.75, "charge": -0.89, "hydrogen_bonds_accepted": 0, "angle_from_the_leaving_atom": 78}, {"atoms": "Si2–O4", "group": "O(Si)", "length_ang": 1.63, "bond_order": 0.71, "charge": -1.01, "hydrogen_bonds_accepted": 0, "angle_from_the_leaving_atom": 83}, {"atoms": "Si2–F13", "group": "F", "length_ang": 1.648, "bond_order": 0.57, "charge": -0.61, "hydrogen_bonds_accepted": 0, "angle_from_the_leaving_atom": 177}]}, {"point": "the products' complex", "molecules": "Si₅H₁₁O₇F + H₃PO₄ + 3 H₂O", "free_energy_at_25_C_kJ_per_mol": {"ωB97M-V": 10.6, "PBE0-D3(BJ)": 5.4, "r²SCAN-D4": 1.9, "LC-ωPBE-D3(BJ)": 10.6, "ωB97M-V in C-PCM": 13.5}, "energy_without_thermal_terms_by_ωB97M-V_kJ_per_mol": -64.3, "centre": "Si2", "centre's_charge": 2.01, "centre's_neighbours": [{"atoms": "Si2–O12", "group": "OH(Si), which leaves", "length_ang": 3.533, "bond_order": 0, "charge": -0.89, "hydrogen_bonds_accepted": 2}, {"atoms": "Si2–O1", "group": "OH", "length_ang": 1.629, "bond_order": 0.74, "charge": -0.89, "hydrogen_bonds_accepted": 1}, {"atoms": "Si2–O3", "group": "OH", "length_ang": 1.613, "bond_order": 0.8, "charge": -0.92, "hydrogen_bonds_accepted": 0}, {"atoms": "Si2–O4", "group": "O(Si)", "length_ang": 1.61, "bond_order": 0.73, "charge": -1.01, "hydrogen_bonds_accepted": 0}, {"atoms": "Si2–F13", "group": "F", "length_ang": 1.606, "bond_order": 0.63, "charge": -0.58, "hydrogen_bonds_accepted": 0}]}], "barrier": {"at_25_C_kJ_per_mol": {"ωB97M-V": 44.4, "PBE0-D3(BJ)": 46.4, "r²SCAN-D4": 36.5, "LC-ωPBE-D3(BJ)": 44.6, "ωB97M-V in C-PCM": 46.9}, "range_over_the_methods_kJ_per_mol": 10.4, "that_range_as_percent_of_ωB97M-V's_barrier": 23, "by_ωB97M-V_it_runs": "from the separate reactants to saddle 1", "its_parts_by_ωB97M-V_kJ_per_mol": {"energy_in_a_vacuum": -54.5, "the_continuum": 32.8, "zero_point_energy": 3.7, "thermal_enthalpy": -2.0, "minus_T_times_entropy": 64.4}, "the_same_rise_by_the_structures'_B3LYP-D4_kJ_per_mol": 47.6}, "rates": [{"celsius": 25, "barrier_by_ωB97M-V_kJ_per_mol": 44.4, "log10_of_the_rate_per_second_with_1_mol_per_L_of_etchant_with_its_parts_together": {"ωB97M-V": 5.0, "PBE0-D3(BJ)": 4.7, "r²SCAN-D4": 6.4, "LC-ωPBE-D3(BJ)": 5.0, "ωB97M-V in C-PCM": 4.6}}, {"celsius": 80, "barrier_by_ωB97M-V_kJ_per_mol": 56.4, "log10_of_the_rate_per_second_with_1_mol_per_L_of_etchant_with_its_parts_together": {"ωB97M-V": 4.5, "PBE0-D3(BJ)": 4.2, "r²SCAN-D4": 5.7, "LC-ωPBE-D3(BJ)": 4.5, "ωB97M-V in C-PCM": 4.2}}, {"celsius": 160, "barrier_by_ωB97M-V_kJ_per_mol": 74.0, "log10_of_the_rate_per_second_with_1_mol_per_L_of_etchant_with_its_parts_together": {"ωB97M-V": 4.0, "PBE0-D3(BJ)": 3.8, "r²SCAN-D4": 5.0, "LC-ωPBE-D3(BJ)": 4.0, "ωB97M-V in C-PCM": 3.7}}], "net_reaction": {"about": "That bond's reaction with the neutral reagent, between separate molecules in the continuum with no explicit water, each at 1 mol/L but for water, which is pure. Against eight measured equilibria, ωB97M-V's net reactions are 28 kJ/mol (109%) too favourable for the four in which HF replaces a borate's OH, and 6 (47%) off on average for the rest. Against the NBS tables (Wagman et al., J. Phys. Chem. Ref. Data 11, Suppl. 2, 1982), ωB97M-V in SMD hydrates a lone HF 14 kJ/mol (43%) too weakly, and a water 4 kJ/mol (16%) too strongly, which by itself makes the side with HF too high.", "smiles": "F + O[Si]1(O)O[SiH2]O[SiH2]O[SiH2]O[SiH2]O1 >> O[SiH2]O[SiH2]O[SiH2]O[SiH2]O[Si](O)(O)F", "free_energy_at_25_C_kJ_per_mol": {"ωB97M-V": -9.8, "PBE0-D3(BJ)": -8.6, "r²SCAN-D4": -14.4, "LC-ωPBE-D3(BJ)": -6.9, "CCSD(T)": -6.5, "ωB97M-V in C-PCM": -8.6}, "energy_without_thermal_terms_by_ωB97M-V_kJ_per_mol": -48.4}, "other_saddles_or_held_points": {"about": "These are the structures' own B3LYP-D4 energies, with no thermal terms, above the reactants' complex. None is on the paths above.", "list": [{"between": ["intermediate 1", "an adduct"], "is_a_saddle": true, "energy_kJ_per_mol": 45.5, "changing_bonds_ang": ["O–H 1.18", "O–H 1.22"]}, {"between": ["the reactants' complex", "an adduct"], "is_a_saddle": true, "energy_kJ_per_mol": 74.9, "changing_bonds_ang": ["O–H 1.47", "Si–F 2.16", "F–H 1.34", "O–H 1.38", "O–H 1.42", "O–H 1.05", "O–H 1.08", "O–H 1.06", "O–H 1.07"]}]}, "starts_in_the_search": 10004, "series": ["Si(OH)₂ in a ring of O and SiH₂, in which what changes is the ring's size", "Si(OH)₂–O in the ring Si(OH)₂O(SiH₂O)₄ with each etchant"], "structures_ang": {"the separate cluster": ["O -0.365 1.023 1.931", "Si 0.872 1.494 0.974", "O 1.691 2.681 1.723", "O 1.939 0.295 0.734", "Si 2.271 -1.304 0.605", "O 0.891 -2.122 0.268", "Si -0.700 -2.386 0.527", "O -1.535 -1.003 0.171", "Si -2.364 -0.320 -1.086", "O -1.320 0.528 -2.017", "Si -0.085 1.610 -2.015", "O 0.297 1.988 -0.466", "H -1.011 0.399 1.554", "H 1.243 3.515 1.929", "H 3.207 -1.499 -0.515", "H 2.822 -1.783 1.888", "H -1.144 -3.466 -0.373", "H -0.935 -2.683 1.951", "H -3.366 0.586 -0.496", "H -2.961 -1.382 -1.917", "H -0.524 2.843 -2.692", "H 1.077 0.986 -2.677"], "the reactants' complex": ["O -0.339 -0.273 -1.249", "Si -0.663 -1.753 -0.626", "O 0.321 -2.899 -1.223", "O -2.172 -2.217 -1.008", "Si -3.750 -1.779 -0.889", "O -3.852 -0.247 -0.325", "Si -3.391 1.323 -0.319", "O -2.174 1.537 0.749", "Si -1.563 1.774 2.242", "O -0.598 0.500 2.659", "Si -0.554 -1.146 2.534", "O -0.520 -1.602 0.975", "F 2.895 -2.155 -0.792", "O 3.355 1.494 -0.896", "P 2.464 1.117 0.327", "O 2.965 2.071 1.445", "O 0.981 1.538 0.041", "O 2.561 -0.340 0.698", "O 1.814 1.659 3.696", "O 0.507 0.039 -3.749", "O 3.125 -0.183 -2.810", "H -0.093 -0.180 -2.210", "H 1.286 -2.750 -1.119", "H -4.426 -2.667 0.076", "H -4.352 -1.861 -2.234", "H -4.555 2.127 0.101", "H -2.900 1.710 -1.655", "H -0.720 2.980 2.259", "H -2.673 1.859 3.214", "H -1.771 -1.703 3.159", "H 0.679 -1.590 3.206", "H 2.762 -1.347 -0.127", "H 0.263 0.886 -4.156", "H 2.531 1.921 2.366", "H 0.430 0.845 -0.449", "H 2.304 1.021 4.240", "H 0.985 1.202 3.446", "H 3.271 0.849 -1.701", "H 2.225 -0.097 -3.201", "H 3.100 -1.021 -2.308", "H 0.237 -0.641 -4.388"], "saddle 1": ["O 0.399 -0.890 -0.723", "Si -0.434 -2.169 -0.069", "O 0.279 -3.648 0.053", "O -1.397 -2.549 -1.395", "Si -2.839 -2.014 -1.924", "O -2.957 -0.379 -1.816", "Si -2.347 1.132 -1.825", "O -1.843 1.565 -0.336", "Si -1.878 1.962 1.240", "O -1.387 0.679 2.162", "Si -1.878 -0.894 2.353", "O -1.621 -1.741 0.985", "F 0.812 -1.751 1.572", "O 3.721 1.557 0.051", "P 2.545 1.116 0.949", "O 2.589 2.092 2.148", "O 1.187 1.268 0.222", "O 2.735 -0.348 1.389", "O 3.655 0.669 -2.323", "O 0.769 1.503 3.835", "O 1.245 -0.462 -3.201", "H 0.579 -0.854 -1.697", "H 0.931 -3.702 0.767", "H -3.945 -2.576 -1.118", "H -2.974 -2.405 -3.343", "H -3.427 2.048 -2.246", "H -1.187 1.209 -2.735", "H -0.947 3.069 1.507", "H -3.266 2.301 1.622", "H -3.341 -0.893 2.570", "H -1.161 -1.435 3.518", "H 1.866 -0.983 1.475", "H 0.434 2.257 4.346", "H 1.867 1.903 2.866", "H 0.806 0.381 -0.176", "H 2.788 0.301 -2.620", "H 3.691 1.197 -0.927", "H 0.656 0.142 -3.682", "H 0.006 1.191 3.301", "H 1.396 -1.206 -3.807", "H 3.876 1.361 -2.968"], "intermediate 1": ["O 0.730 2.362 1.195", "Si 0.383 1.119 2.292", "O 1.495 0.450 3.343", "O -1.186 0.527 2.207", "Si -1.855 -0.969 2.139", "O -2.088 -1.435 0.587", "Si -1.814 -2.489 -0.630", "O -0.245 -2.960 -0.625", "Si 1.282 -2.943 -1.201", "O 2.198 -1.866 -0.347", "Si 2.165 -1.149 1.154", "O 0.947 -0.051 1.067", "F -0.081 2.288 3.450", "O 1.106 2.335 -1.300", "P 0.366 1.258 -2.135", "O -0.097 0.121 -1.196", "O 1.340 0.767 -3.232", "O -0.854 1.800 -2.889", "O -3.045 1.577 -1.787", "O -2.750 2.378 0.740", "O 3.497 -0.230 -2.317", "H 0.505 3.249 1.513", "H 1.537 0.859 4.220", "H -3.180 -0.877 2.780", "H -0.975 -1.941 2.821", "H -2.630 -3.699 -0.402", "H -2.161 -1.840 -1.907", "H 1.306 -2.520 -2.613", "H 1.850 -4.292 -1.017", "H 1.896 -2.197 2.157", "H 3.483 -0.513 1.329", "H 0.335 0.058 -0.250", "H 0.943 2.354 -0.274", "H 4.065 0.438 -1.901", "H 2.239 0.391 -2.882", "H -2.959 1.837 -0.824", "H -3.299 0.640 -1.787", "H -3.589 2.505 1.208", "H -1.818 1.706 -2.401", "H 3.192 -0.805 -1.583", "H -2.236 1.758 1.299"], "saddle 2": ["O 0.726 2.363 1.198", "Si 0.375 1.138 2.297", "O 1.510 0.403 3.266", "O -1.182 0.541 2.206", "Si -1.873 -0.949 2.153", "O -2.092 -1.430 0.607", "Si -1.810 -2.463 -0.626", "O -0.245 -2.948 -0.616", "Si 1.271 -2.921 -1.221", "O 2.211 -1.889 -0.336", "Si 2.164 -1.169 1.157", "O 0.929 -0.059 1.017", "F -0.041 2.269 3.488", "O 1.057 2.375 -1.350", "P 0.358 1.215 -2.130", "O -0.048 0.116 -1.165", "O 1.355 0.759 -3.232", "O -0.861 1.727 -2.929", "O -3.086 1.523 -1.792", "O -2.768 2.392 0.732", "O 3.539 -0.203 -2.282", "H 0.526 3.255 1.520", "H 1.612 0.761 4.160", "H -3.201 -0.828 2.782", "H -1.005 -1.917 2.857", "H -2.636 -3.671 -0.421", "H -2.147 -1.795 -1.896", "H 1.277 -2.447 -2.617", "H 1.833 -4.279 -1.097", "H 1.850 -2.193 2.165", "H 3.467 -0.516 1.345", "H 0.438 0.040 -0.067", "H 0.920 2.381 -0.338", "H 4.076 0.472 -1.838", "H 2.250 0.402 -2.875", "H -2.995 1.803 -0.839", "H -3.342 0.587 -1.766", "H -3.602 2.528 1.209", "H -1.796 1.646 -2.450", "H 3.235 -0.801 -1.569", "H -2.251 1.779 1.295"], "intermediate 2": ["O 0.899 1.017 3.300", "Si 0.019 1.636 2.039", "O 0.753 2.426 0.743", "O -1.562 1.220 1.829", "Si -2.581 -0.052 1.839", "O -2.652 -0.751 0.344", "Si -2.426 -2.201 -0.414", "O -1.029 -2.908 0.049", "Si 0.536 -3.297 -0.242", "O 1.514 -2.346 0.672", "Si 1.460 -1.215 1.859", "O 0.558 0.036 1.179", "F -0.330 3.082 2.821", "O 0.151 2.125 -1.822", "P 0.006 0.642 -2.334", "O -0.035 -0.317 -1.187", "O 1.155 0.343 -3.344", "O -1.259 0.621 -3.245", "O -3.376 1.035 -1.819", "O 3.310 1.480 -0.037", "O 3.280 -0.283 -2.083", "H 0.944 1.556 4.104", "H 0.768 3.392 0.839", "H -3.926 0.463 2.152", "H -2.125 -1.067 2.811", "H -3.519 -3.102 0.002", "H -2.450 -1.954 -1.865", "H 0.873 -3.118 -1.665", "H 0.735 -4.696 0.186", "H 0.749 -1.758 3.026", "H 2.836 -0.786 2.137", "H 0.306 -0.073 0.162", "H 0.384 2.222 -0.852", "H 3.171 -1.164 -1.691", "H 2.037 0.073 -2.875", "H -3.424 1.957 -1.520", "H -3.189 0.513 -1.013", "H 2.430 1.828 0.218", "H -2.123 0.809 -2.732", "H 3.297 0.348 -1.313", "H 3.836 2.263 -0.260"], "saddle 3": ["O 0.245 2.429 0.501", "Si -0.180 1.940 2.009", "O 1.024 1.655 3.085", "O -1.564 1.086 2.121", "Si -2.238 -0.394 1.986", "O -2.190 -0.896 0.414", "Si -1.986 -2.306 -0.423", "O -0.697 -3.129 0.145", "Si 0.882 -3.524 0.287", "O 1.659 -2.505 1.306", "Si 1.680 -1.066 2.096", "O 0.655 -0.052 1.285", "F -0.752 3.365 2.607", "O 1.548 1.608 -1.612", "P 0.854 0.336 -2.239", "O 0.556 -0.684 -1.191", "O 1.818 -0.140 -3.368", "O -0.405 0.794 -3.044", "O -2.427 1.268 -1.549", "O -1.704 3.831 -0.683", "O 3.705 -1.740 -2.616", "H -0.403 3.054 0.078", "H 1.105 2.303 3.802", "H -3.652 -0.244 2.378", "H -1.544 -1.379 2.838", "H -3.169 -3.156 -0.172", "H -1.863 -1.979 -1.851", "H 1.542 -3.498 -1.033", "H 0.943 -4.875 0.882", "H 1.185 -1.249 3.472", "H 3.071 -0.568 2.073", "H 0.570 -0.240 0.294", "H 1.111 1.913 -0.757", "H 3.316 -2.452 -2.081", "H 2.576 -0.749 -3.063", "H -2.259 2.157 -1.165", "H -2.368 0.633 -0.809", "H -1.483 4.422 -1.421", "H -1.233 0.984 -2.460", "H 4.342 -1.307 -2.025", "H -2.273 4.354 -0.095"], "the products' complex": ["O -0.481 2.655 0.620", "Si 0.123 2.063 2.011", "O 1.732 1.963 1.952", "O -0.576 0.671 2.419", "Si -1.665 -0.547 2.442", "O -2.261 -0.764 0.920", "Si -2.299 -1.894 -0.289", "O -1.073 -2.950 -0.110", "Si 0.465 -3.493 -0.195", "O 1.336 -2.915 1.063", "Si 2.335 -1.838 1.779", "O 2.351 -0.442 0.895", "F -0.199 3.126 3.171", "O 0.737 2.206 -1.680", "P 0.722 0.669 -2.043", "O 0.487 -0.172 -0.832", "O 2.070 0.383 -2.781", "O -0.318 0.460 -3.186", "O -2.618 1.522 -2.852", "O -2.874 1.832 -0.128", "O 4.085 0.151 -1.178", "H -1.425 2.432 0.368", "H 2.113 1.120 1.597", "H -2.784 -0.160 3.321", "H -0.982 -1.772 2.889", "H -3.559 -2.652 -0.154", "H -2.232 -1.185 -1.575", "H 1.079 -3.082 -1.472", "H 0.416 -4.961 -0.059", "H 1.831 -1.567 3.141", "H 3.711 -2.375 1.817", "H 1.606 -0.339 0.205", "H 0.300 2.423 -0.803", "H 3.623 -0.041 -0.329", "H 2.888 0.314 -2.172", "H -2.759 1.678 -1.886", "H -2.653 2.399 -3.264", "H -2.892 0.925 0.241", "H -1.241 0.892 -3.044", "H 4.547 0.992 -1.035", "H -3.665 2.276 0.216"]}, "run_times": ["search by a learned potential (OrbMol-v2) plus a model of solvation (41 atoms): 1,042 s on 32 vCPUs (Intel Xeon).", "convergence of saddles, with the descents to their ends, by B3LYP-D4 in C-PCM water, in PySCF, 6 runs (41 atoms): 1,952 to 4,272 s each on 32 vCPUs (AMD EPYC).", "relaxation of the lowest candidates by B3LYP-D4 in C-PCM water, in PySCF, 5 runs (41 atoms): 546 to 1,863 s each on 32 vCPUs (AMD EPYC, Intel Xeon).", "vibrations by B3LYP-D4 in C-PCM water, in PySCF, 25 runs (24 to 41 atoms): 524 to 2,349 s each on 32 vCPUs (AMD EPYC, Intel Xeon).", "def2-TZVPD single points in PySCF, in four functionals in SMD water, and in ωB97M-V also in C-PCM and a vacuum, 13 runs (41 atoms): 1,079 to 2,264 s each on 16 vCPUs (AMD EPYC, Intel Xeon).", "search by a learned potential (OrbMol-v2) plus a model of solvation, 3 runs (19 to 24 atoms): 424 to 689 s each on 16 vCPUs (AMD EPYC, Intel Xeon).", "relaxation of the lowest candidates by B3LYP-D4 in C-PCM water, in PySCF, 2 runs (19 to 22 atoms): 320 to 421 s each on 8 vCPUs (AMD EPYC).", "vibrations by B3LYP-D4 in C-PCM water, in PySCF, 2 runs (19 to 22 atoms): 299 to 723 s each on 16 vCPUs (AMD EPYC).", "search by a learned potential (OrbMol-v2) plus a model of solvation (2 atoms): 11 s on 4 vCPUs (AMD EPYC).", "relaxation of the lowest candidates by B3LYP-D4 in C-PCM water, in PySCF (2 atoms): 12 s on 4 vCPUs (AMD EPYC).", "vibrations by B3LYP-D4 in C-PCM water, in PySCF (2 atoms): 7 s on 4 vCPUs (AMD EPYC).", "relaxation of the lowest candidates by B3LYP-D4 in C-PCM water, in PySCF (24 atoms): 393 s on 16 vCPUs (AMD EPYC).", "def2-TZVPD single points in PySCF, in four functionals in SMD water, and in ωB97M-V also in C-PCM and a vacuum, 3 runs (2 to 22 atoms): 11 to 1,274 s each on 4 vCPUs (AMD EPYC).", "def2-TZVPD single points in PySCF, in four functionals in SMD water, and in ωB97M-V also in C-PCM and a vacuum (24 atoms): 497 s on 8 vCPUs (AMD EPYC)."]}